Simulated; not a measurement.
{"stack_from_the_bottom_up": "W(110) | about 3 Si atoms per nm² | W(110)", "subject": "The electrical resistance and the adhesion of a join that holds foreign atoms, such as an etch, a precursor or the air leaves, as at the floor of a via in a chip's wiring.", "series": ["Conductors on both sides of about 3 Si atoms per nm² (what changes is the conductor)", "Si between two crystals of W(110) (what changes is its amount)", "About 3 foreign atoms per nm² between two crystals of W(110) (what changes is their element)"], "method": {"structure": "Plane-wave PAW r²SCAN in our DFT code, at 0 K, with a smooth cutoff centred on 450 eV and no spin–orbit coupling. The slab has 80 atoms and 57 Å², with vacuum beyond it and a dipole correction. Its crystals share one plane lattice, at which each bulk was relaxed along the normal. Each lead's outer planes keep that bulk's spacing, and the upper ones move as one block. The rest was relaxed with 14 k-points in the plane and 0.2 eV of Gaussian smearing, without spin.", "search": "The learned potentials PET-MAD-XS and PET-MAD proposed forms, in 1,125 relaxations and short anneals. Those varied each crystal's translation and twin, the foreign atoms' places, and the number of each lead's atoms at its face (by whole formula units), which come from or go to its bulk. 4 of 4 independent searches ended within 0.01 J/m² of PET-MAD's lowest. r²SCAN relaxed 3 forms, and the lowest that kept both leads' crystals whole is given, whose start PET-MAD had put 0.02 J/m² over its own. The faces, their orientation and the repeat were chosen, and the foreign atoms were kept at the join and from forming a gas's molecules, so their loss wasn't tried.", "resistance": "Landauer transmission at zero bias between two semi-infinite perfect crystals, from plane-wave PAW DFT in our DFT code, in r²SCAN, PBEsol, LAK (the meta-GGA of Lebeda, Aschebrock and Kümmel) and PBEsol+SOC (with spin–orbit coupling), all on one structure. The junction's potential comes from a slab of 160 atoms, with about 15 Å or more of each crystal, k-points that span 38 Å or more, a Gaussian smearing of 0.1 eV and no search for lower electronic states. Each crystal's potential comes from a bulk run of its own. The plane waves fade out smoothly around 330 eV in r²SCAN, 330 eV in PBEsol, 570 eV in LAK and 330 eV in PBEsol+SOC. The conductance per area, G, is averaged over the electrons' energies at 300 K, with the atoms at rest, and is summed over 100 inequivalent k-points in r²SCAN, on a fixed mesh of 14×14. With G₁ and G₂ the perfect crystals' ballistic conductances, the specific resistance is 1/G − (1/G₁ + 1/G₂)/2, a formula that takes the arriving electrons' directions to be randomised. 1 fΩ m² is 10⁻¹⁵ Ω m².", "adhesion": "The work of separation is the least that was found for a cut at the join, with the foreign atoms free to take any place on either face, so a fast crack may need more. The leads' atoms only relax after each such move, though that can rebuild a face. None comes from or goes to the bulk on parting, so the faces keep any vacancies of the join. The potentials relaxed 690 partings, and r²SCAN their best 6. Those came from two independent searches, whose works differed by 0.07 J/m² (1.1%). They tried other places for the foreign atoms only in cuts that ran among them or within about a plane of the nearest, though then from any depth, and only relaxed the other cuts. Each half keeps the stack's plane lattice, and was shaken and relaxed by r²SCAN, with no other search for reconstructions. The energies are single points with 30 k-points and 0.15 eV of smearing, extrapolated to none, each with a search for lower electronic states, which tries other magnetic orders in r²SCAN only. PBEsol and RPBE use r²SCAN's structures, scaled evenly to their own mean volume of the two leads."}, "checks_and_errors": {"resistance": "This method missed its lab check. On sharp joins of 27 pairs of elemental metals, the main method differed from the resistances measured in cold, mostly sputtered multilayers by a factor of 1.8 on average, with 16 too high, and several off by over threefold. A magnet counted by a quarter of the sum of its two spins' resistances. Without the 4 pairs that mix most in those samples the mean factor was 1.6. Where two pairs' measurements differ by over 75%, it ordered them rightly 83% of the time. Through a layer of h-BN it was many orders of magnitude under the one measurement, whose transferred sheet may not have been in clean contact. We found no usable measurement for a conducting liner, a residue or a compound's join. As a second code, SIESTA with TBtrans repeated 88 of our smaller junctions in PBEsol, on the same structures and by the same formula. Of those, 53 had a liner or residue, and 81 were drawn at random. It gave no result on 2 more. It hadn't finished 2 more. Our DFT code's whole resistance differed from SIESTA's by a median 1.9%, and by at most 17%.", "adhesion": "Works of adhesion missed our lab check, on 12 similar pairs, nearly all with Cu. Clean cells at 0 K differed from the measurements, most of which were made hot, by 99% of their size on average (10 too high).", "our_tests_of_these_stacks": "In 12 stacks, longer leads with refined k-points moved the resistance by under 4%, but by 9% through graphene. In eight, denser k-points moved the work by under 1%. The structure is far less sure. Nearly tied forms have differed twofold in resistance. In ten such joins a repeat of 1.6 to 2 times the area, with nearly the same amount, changed the resistance by a median 11% and by up to 33%. It changed the work by a median 11% and by up to 43%, except that the weakest join's doubled. Those changes include any misses of the searches. In 12 drawn at random, a search of twice the effort from another seed ended over 0.01 J/m² lower twice and higher twice, by up to 0.09 J/m² (about 4% of a typical work). ", "limits": "A join with foreign atoms is in the lowest form that was found with the conductors' faces free to rearrange, and not as a process would leave it. Leads of one conductor are aligned or twinned, so their clean join has no ordinary grain boundary and little or no resistance, whereas two conductors' has its own. The repeat is too small for wide islands. Semilocal functionals can make an oxide or a halide conduct too well."}, "layers_in_r²SCAN": {"lower W": {"crystal": "bcc", "surface_cells": 8, "principal_strains_in_the_plane_percent": [0.0, 0.0], "strain_along_the_normal_percent": 0.0}, "Si": {"atoms": {"Si": 2}, "atoms_per_nm2": 3.5, "range_of_their_heights_A": 2.27}, "upper W": {"crystal": "bcc", "surface_cells": 8, "principal_strains_in_the_plane_percent": [0.0, 0.0], "strain_along_the_normal_percent": 0.0, "least_angle_between_its_closest_rows_and_those_of_the_crystal_below_deg": 0}, "the_conductor's_atoms_at_the_join_beyond_two_perfect_faces": -2}, "resistance": {"by_method": {"r²SCAN": {"conductance_per_fOhm_m2": 0.4634, "perfect_crystal's_ballistic_conductance_per_fOhm_m2": 0.8, "percent_of_channels_reflected": 42.1, "change_in_the_resistance_on_every_other_k_point_percent": 3.5}, "PBEsol": {"conductance_per_fOhm_m2": 0.5222, "perfect_crystal's_ballistic_conductance_per_fOhm_m2": 0.89, "percent_of_channels_reflected": 41.4, "change_in_the_resistance_on_every_other_k_point_percent": -0.2}, "LAK": {"conductance_per_fOhm_m2": 0.4079, "perfect_crystal's_ballistic_conductance_per_fOhm_m2": 0.699, "percent_of_channels_reflected": 41.7, "program's_estimate_of_the_k_sum's_error_in_the_conductance_percent": 0.7}, "PBEsol+SOC": {"conductance_per_fOhm_m2": 0.4153, "perfect_crystal's_ballistic_conductance_per_fOhm_m2": 0.747, "percent_of_channels_reflected": 44.4, "change_in_the_resistance_on_every_other_k_point_percent": 1.2}}, "range_across_methods_as_percent_of_their_mean": 29.2, "what_it_adds_to_a_via_of_10_by_10_nm_in_r²SCAN_ohm": 9.09}, "adhesion": {"the weakest cut": {"work_of_separation_J_m2": {"r²SCAN": 6.07, "PBEsol": 6.21, "RPBE": 5.28}, "Si_atoms_on_each_half": {"lower": 0, "upper": 2}, "outer_layers_of_each_relaxed_half_ending_at_its_face": {"lower": "8 W / 8 W", "upper": "8 W / 6 W + 2 Si"}, "work_functions_of_the_parted_faces_in_r²SCAN_eV": {"lower half": 4.89, "upper half": 4.7}}}, "with_copper_for_comparison": {"Cu(111) | about 3 Si atoms per nm² | Cu(111)": {"specific_resistance_fOhm_m2": {"r²SCAN": 0.135, "PBEsol": 0.127, "LAK": 0.147}, "work_of_separation_J_m2": {"r²SCAN": 2.9, "PBEsol": 3.07, "RPBE": 2.08}}}, "bonds_and_charges_in_r²SCAN": {"Si": {"its_atoms": {"Si": {"atoms": 2, "mean_bader_charge_e": -0.39}}, "their_neighbours": {"Si-Si": {"shortest_A": 3.26}, "Si-W": {"shortest_A": 2.72, "within_3.07_A": {"for_each_atom": 8.0, "mean_A": 2.74}}}, "the_leads'_atoms_within_its_range_of_heights": {"W": {"atoms": 14, "mean_bader_charge_e": 0.03}}, "the_leads'_atoms_that_it_touches_beyond_that_range": {"W": {"atoms": 4, "mean_bader_charge_e": 0.0}}}, "the leads' deeper relaxed planes": {"lower W": {"W": {"atoms": 14, "mean_bader_charge_e": 0.02}}, "upper W": {"W": {"atoms": 14, "mean_bader_charge_e": 0.02}}}, "net_bader_charge_e_per_nm2": {"Si": -1.4}}, "notes": ["From the bottom up, the repeat's layers of atoms around the Si are 8 W / 7 W + 1 Si / 7 W + 1 Si / 8 W, with 2.2, 2.2 and 2.2 Å between their mean heights. The plane there that the fewest bonds between the leads' atoms cross has 78% as many as in the lower crystal, counting a bond as fading from 2.83 to 3.16 Å.", "On parting, 2 W of the leads moved by over 1 Å (up to 2.7), and the work includes whatever that rebuilding gains."], "structure": {"about": "The relaxed slab. Its first 16 atoms and its next 16 are perfect crystal, which the lower and the upper lead continue.", "cell_A": [[7.7624, 0.0, 0.0], [2.5875, 7.3185, 0.0], [0.0, 0.0, 34.0]], "atoms_A": [["W", 5.175, 3.659, 8.741], ["W", 5.175, 6.404, 8.741], ["W", 2.587, 1.83, 8.741], ["W", 2.587, 4.574, 8.741], ["W", 0.0, 0.0, 8.741], ["W", 7.762, 2.744, 8.741], ["W", 7.762, 5.489, 8.741], ["W", 5.175, 0.915, 8.741], ["W", 6.469, 4.574, 6.5], ["W", 3.881, 0.0, 6.5], ["W", 3.881, 2.744, 6.5], ["W", 3.881, 5.489, 6.5], ["W", 1.294, 0.915, 6.5], ["W", 1.294, 3.659, 6.5], ["W", 9.056, 6.404, 6.5], ["W", 6.469, 1.83, 6.5], ["W", 6.44, 1.868, 24.362], ["W", 9.028, 6.442, 24.362], ["W", 9.028, 3.698, 24.362], ["W", 1.265, 0.954, 24.362], ["W", 3.853, 5.528, 24.362], ["W", 3.853, 2.783, 24.362], ["W", 3.853, 0.039, 24.362], ["W", 6.44, 4.613, 24.362], ["W", 7.734, 2.783, 26.603], ["W", 7.734, 0.039, 26.603], ["W", 2.559, 4.613, 26.603], ["W", 2.559, 1.868, 26.603], ["W", 5.146, 6.442, 26.603], ["W", 5.146, 3.698, 26.603], ["W", 5.146, 0.954, 26.603], ["W", 7.734, 5.528, 26.603], ["W", 3.875, 0.014, 15.443], ["W", 1.293, 3.661, 15.438], ["W", 6.483, 4.597, 15.444], ["W", 3.878, 5.491, 15.437], ["W", 3.89, 2.733, 15.469], ["W", 2.587, 1.836, 13.213], ["W", 2.579, 4.585, 13.239], ["W", 0.007, 0.007, 13.202], ["W", 7.755, 2.745, 13.225], ["W", 7.755, 5.483, 13.202], ["W", 5.188, 0.899, 13.242], ["W", 5.169, 3.662, 13.212], ["W", 5.177, 6.412, 13.225], ["W", 3.882, 2.743, 10.999], ["W", 3.883, 5.488, 10.978], ["W", 1.293, 0.915, 10.99], ["W", 1.294, 3.657, 10.978], ["W", 9.056, 6.403, 10.981], ["W", 6.466, 1.832, 10.982], ["W", 6.468, 4.574, 10.991], ["W", 3.88, 0.003, 10.983], ["W", 7.74, 0.024, 17.66], ["W", 2.55, 4.624, 17.633], ["W", 1.265, 0.911, 15.445], ["W", 5.175, 6.446, 17.658], ["W", 5.148, 3.696, 17.665], ["W", 7.719, 2.76, 17.659], ["W", 6.455, 1.841, 15.446], ["W", 7.748, 5.516, 17.657], ["W", 3.846, 0.032, 19.901], ["W", 6.448, 4.612, 19.878], ["W", 6.447, 1.874, 19.901], ["W", 9.015, 6.458, 19.861], ["W", 9.034, 3.695, 19.891], ["W", 1.263, 0.945, 19.877], ["W", 3.854, 5.521, 19.89], ["W", 3.861, 2.772, 19.864], ["W", 5.146, 0.954, 22.122], ["W", 7.736, 5.525, 22.121], ["W", 7.734, 2.783, 22.112], ["W", 7.735, 0.036, 22.12], ["W", 2.558, 4.614, 22.103], ["W", 2.557, 1.869, 22.124], ["W", 5.147, 6.442, 22.112], ["W", 5.146, 3.7, 22.125], ["Si", 5.132, 0.973, 17.685], ["Si", 9.071, 6.384, 15.417], ["W", 2.562, 1.866, 17.666]]}, "run_times": ["r²SCAN relaxation of a bulk crystal, in our DFT code (1 atoms): 5 s on 8 vCPUs (AMD EPYC).", "r²SCAN relaxation of the bulk crystals on their common plane lattice, in our DFT code (1 atoms): 11 s on 16 vCPUs (AMD EPYC).", "search for the stack's forms with the learned potentials PET-MAD-XS and PET-MAD, 4 runs (80 atoms): 670 to 1,774 s each on 16 vCPUs (AMD EPYC, Intel Xeon).", "r²SCAN relaxation of the stack, in our DFT code, 3 runs (80 atoms): 289 to 1,471 s each on 16 vCPUs (AMD EPYC, Intel Xeon, Intel Xeon 6975P-C).", "r²SCAN single point of a strained bulk crystal, in our DFT code (1 atoms): 15 s on 16 vCPUs (AMD EPYC).", "r²SCAN single point, in our DFT code, 3 runs (32 to 80 atoms): 428 to 1,269 s each on 16 vCPUs (AMD EPYC 9755, Intel Xeon 6975P-C).", "search for the weakest cut with the learned potentials PET-MAD-XS and PET-MAD, 2 runs (80 atoms): 98 to 124 s each on 16 vCPUs (AMD EPYC).", "r²SCAN relaxation of one of the parted halves, in our DFT code, 12 runs (32 to 48 atoms): 40 to 151 s each on 16 vCPUs (AMD EPYC, Intel Xeon, Intel Xeon 6975P-C).", "PBEsol relaxation of a bulk crystal, in our DFT code (1 atoms): 4 s on 8 vCPUs (AMD EPYC).", "PBEsol single point, in our DFT code, 3 runs (32 to 80 atoms): 194 to 500 s each on 16 vCPUs (AMD EPYC, Intel Xeon).", "RPBE relaxation of a bulk crystal, in our DFT code (1 atoms): 5 s on 8 vCPUs (AMD EPYC).", "RPBE single point, in our DFT code, 3 runs (32 to 80 atoms): 426 to 456 s each on 16 vCPUs (AMD EPYC, Intel Xeon).", "r²SCAN transmission in our DFT code (160 atoms): 69 s on one H100.", "PBEsol transmission in our DFT code (160 atoms): 66 s on one H100.", "LAK transmission in our DFT code, 2 runs (160 atoms): 94 to 451 s each on one H100.", "PBEsol+SOC transmission in our DFT code (160 atoms): 301 s on one H100."]}